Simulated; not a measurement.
{"formula": "Zr2Pt2AlSb", "space_group": "I-42d", "property": "refractive index and optical absorption", "method": {"name": "r²SCAN by independent particles, moved to HSE06's gap, without excitons, local fields, phonons or spin–orbit coupling", "program": "dft", "known_error": "In our tests on 54 crystals with direct gaps over 1.2 eV, it missed the refractive index measured below the gap by 3% on average, while Abbe numbers were about a quarter too high, and absorption near the edge was often only half the measured."}, "notes": ["If p, d or f levels of Pt and Sb form a band edge, spin–orbit coupling mixes them, which can brighten a weak or forbidden transition, though not one that parity forbids, and can shrink the spread between polarisations.", "The onsets share the error of HSE06's gap. In our tests on nine compounds of Pd, Pt or Ir without moments, none an oxide, fluoride or chloride, HSE06 missed the measured gap by 0.3 eV on average, either way.", "The remaining notes are on the crystal's structure and ground state.", "In an intermetallic compound, boride, carbide or silicide of a transition metal, the gap in r²SCAN can be too wide as well as too narrow.", "With spin–orbit coupling a gap in r²SCAN is usually too narrow, so it needn't be nearer the real one than the gap without."], "caution": "Some of these results are doubtful; see the notes after them.", "structure": {"cell": {"a": 6.3, "c": 12.602}, "sites": [["Zr", "8c", 0, 0, 0.2459], ["Pt", "8d", 0.2382, 0.25, 0.125], ["Al", "4a", 0, 0, 0], ["Sb", "4b", 0, 0, 0.5]], "relaxed_in": "r²SCAN", "starting_structure": "a calculated one from the Open Quantum Materials Database"}, "values": {"refractive_index_at_long_wavelengths": 3.92, "electronic_permittivity": 15.4, "refractive_index_at_589_nm": 5.22, "refractive_index_at_589_nm_by_polarisation": {"across c": 5.2, "along c": 5.27}, "birefringence_at_long_wavelengths": 0.019, "birefringence_at_589_nm": 0.068, "abbe_number": null, "onset_of_direct_absorption_at_1_per_μm_eV": 1.57, "onset_above_band_gap_eV": 0.14, "onset_of_direct_absorption_at_10_per_μm_eV": 2.1, "direct_absorption_at_589_nm_per_μm": 10, "efficiency_of_an_ideal_solar_cell_0.5_μm_thick_by_direct_absorption_percent": 27.4}, "ground_state": {"method": "r²SCAN", "program": "dft", "energy_above_hull_meV_per_atom": 0, "magnetic_order": "none"}, "notes_on_the_results": {"notes": ["Every transition is moved up by 0.21 eV, which makes the least direct gap 1.44 eV, as in HSE06. That is also its band gap.", "The transition across r²SCAN's least direct gap, at Γ, is forbidden or nearly so: its Kane energy 2|p|²/m is under 0.01 eV. The first transition at that point whose mean Kane energy is 1 eV or more lies 0.89 eV higher.", "Some polarisation reaches 1 per μm at 1.54 eV, and at 1.67 eV all of them do, a spread of 0.13 eV. By axis, it is first reached at 1.67 eV across c and 1.54 eV along c.", "Up to 8 eV, the mean ε₂, smoothed, has peaks of 28 at 3.0 eV and 12 at 5.9 eV.", "Light of 589 nm lies above the direct gap, so the index there is the real part of a complex one, which we haven't tested and which can change fast with the wavelength. The mean index rises by 0.6075 from 656 to 486 nm, for an Abbe number of 7.0, which doesn't count, since the crystal absorbs at or near those wavelengths.", "Sunlight (AM1.5G) offers 31.3 mA/cm² above the band gap of 1.44 eV, of which a film 500 nm thick on a mirror, with no reflection at its front, absorbs 26.2. With only the radiative loss of a perfect absorber with that gap, a film's efficiency would be 27.4%.", "Spin–orbit coupling, which is left out, narrows the least direct gap by 0.12 eV, and may move the onsets by as much."]}, "run_times": {"this_property": ["HSE06 single point with band energies (12 atoms, 75 k-points, bands at 4 k-points): 57 s on 16 vCPUs (AMD EPYC).", "r²SCAN single point with independent-particle optics, 2 runs (12 atoms, 75 k-points): 25 s (1 k-point for the optics, 58 empty bands) and 4.6 min (88 empty bands) on 4 vCPUs (AMD EPYC).", "Together these used 35 vCPU-minutes."]}}